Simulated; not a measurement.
{"formula": "Ca4CdO5", "space_group": "I4/m", "property": "electric field gradients and quadrupole couplings", "method": {"name": "r²SCAN", "program": "dft", "known_error": "In our tests on 74 crystals, 83 quadrupole couplings of various elements lay typically 10% from the measured ones, and within 25% four times in five, though small ones can be far off."}, "notes": ["The gradients are for atoms at rest. Vzz is the tensor's principal value of largest size. A coupling is the size of eQVzz/h, for the isotope's tabulated quadrupole moment Q (Stone, IAEA, INDC(NDS)-0833, 2021). A site's number counts its element's sites in the structure's order.", "The remaining notes are on the crystal's structure and ground state.", "The gap in r²SCAN is typically 20 to 30% too narrow, by our tests."], "values": {"sites": {"Ca": {"Vzz_1e21_V_per_m2": -0.08, "asymmetry": 0.25, "isotope": "43Ca", "quadrupole_coupling_size_MHz": 0.079, "highest_NQR_line_MHz": 0.017}, "Cd": {"Vzz_1e21_V_per_m2": 0.7, "asymmetry": 0.0}, "O1": {"Vzz_1e21_V_per_m2": 6.5, "asymmetry": 0.0, "Vzz_axis": "along c (towards a neighbouring Cd)", "isotope": "17O", "quadrupole_coupling_size_MHz": 4.02, "highest_NQR_line_MHz": 1.21}, "O2": {"Vzz_1e21_V_per_m2": 3.39, "asymmetry": 0.04, "Vzz_axis": "at right angles to c (along its bonds to Ca and Cd)", "isotope": "17O", "quadrupole_coupling_size_MHz": 2.1, "highest_NQR_line_MHz": 0.629}}}, "structure": {"cell": {"a": 7.542, "c": 4.779}, "sites": [["Ca", "8h", 0.2014, 0.3985, 0], ["Cd", "2a", 0, 0, 0], ["O", "2b", 0, 0, 0.5], ["O", "8h", 0.1008, 0.6977, 0]], "relaxed_in": "r²SCAN", "starting_structure": "a calculated one from the Open Quantum Materials Database"}, "ground_state": {"method": "r²SCAN", "program": "dft", "energy_above_hull_meV_per_atom": 0, "magnetic_order": "none"}, "notes_on_the_results": {"notes": ["By Löwdin's projections, O1's p orbital along the axis of Vzz holds 1.65 electrons, and the two across it 1.74 each on average; O2's p orbital along the axis of Vzz holds 1.67 electrons, and the two across it 1.72 each on average. These counts move charge from anions to cations, so they compare only between sites with like neighbours, and to about 0.03 electron. In our tests an imbalance of under 0.2 electron followed the gradient poorly."]}, "run_times": {"this_property": ["r²SCAN single point with electric field gradients (10 atoms, 320 k-points): 10 s on 4 vCPUs (Intel Xeon).", "r²SCAN single point (10 atoms, 320 k-points): 20 s on 4 vCPUs (Intel Xeon).", "Together these used 2.0 vCPU-minutes."]}}